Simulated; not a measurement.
{"formula": "Ba7I2Br12", "space_group": "P-6", "property": "Bader charges", "method": {"name": "r²SCAN+rVV10, with Bader's analysis of the density", "program": "our DFT code", "known_error": "In our tests on over 100 crystals, our DFT code's and VASP's mean charges of an element differed by 0.01 e in the median, and by about 0.3 e at most, in perchlorates, where our DFT code's match a calculation with all the electrons."}, "notes": ["A Bader charge is not an oxidation state: in a salt it's usually smaller, and in an alloy it also counts how the atoms share the space.", "Our own script averages the atoms' charges, and gives any maximum of the density on a bond between two like atoms of a non-metal or metalloid to those atoms.", "The values leave out spin–orbit coupling.", "The remaining notes are on the crystal's structure and ground state.", "The gap of a halide in r²SCAN+rVV10 is typically 25 to 35% too narrow, by our tests.", "With spin–orbit coupling a gap in r²SCAN+rVV10 is usually too narrow, so it needn't be nearer the real one than the gap without."], "structure": {"cell": {"a": 13.144, "c": 4.948}, "sites": [["Ba", "1a", 0, 0, 0], ["Ba", "3j", 0.4145, 0.1223, 0], ["Ba", "3k", 0.125, 0.7111, 0.5], ["I", "1c", "1/3", "2/3", 0], ["I", "1f", "2/3", "1/3", 0.5], ["Br", "3j", 0.1174, 0.2778, 0], ["Br", "3j", 0.4341, 0.3741, 0], ["Br", "3k", 0.0504, 0.4379, 0.5], ["Br", "3k", 0.2214, 0.1263, 0.5]], "relaxed_in": "r²SCAN+rVV10", "starting_structure": "a calculated one from the Alexandria database"}, "values": {"mean_charges_e": {"Ba": 1.57, "I": -0.79, "Br": -0.78}, "mean_basin_volumes_Å3": {"Ba": 27.5, "I": 55.9, "Br": 36.3}}, "ground_state": {"method": "r²SCAN+rVV10", "program": "our DFT code", "energy_above_hull_meV_per_atom": 22, "magnetic_order": "none"}, "run_times": {"this_property": ["Our DFT code, r²SCAN+rVV10 single point with Bader charges (21 atoms, 72 k-points): 22 s on 16 vCPUs (Intel Xeon)."]}}